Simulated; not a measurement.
{"formula": "Sr3Ga2NbO9", "space_group": "P-3m1", "property": "magnetic ground state among collinear orders", "method": {"name": "r²SCAN", "program": "dft", "known_error": "On oxides and halides that come out as metals without a U in our tests, it told rightly whether a magnet has a net moment or is an antiferromagnet in 25 of 44, and gave moments to 32 of 38 that have no magnetic order. Its competing phases and elements may have used any of our builds. Put on one zero, their energies agreed within 0.13 meV per atom in nine of ten, but about one magnetic run in fifty ended in another state."}, "notes": ["The moments are spins alone, and a site's is that within a sphere whose radius is about 0.4 of its atom's shortest bond.", "A label such as O1 counts that element's sites, in the structure's order.", "r²SCAN can give a metal moments that are too large, or that the real one lacks, and can choose the wrong order."], "caution": "Some of these results are doubtful; see the notes after them.", "values": {"magnetic_order": "antiferromagnetic", "kind_of_order_is_decided_in_this_method": false, "net_moment_μB_per_formula_unit": 0.0, "site_moments_μB": {"O1": [0.25, -0.25]}, "list_of_orders": [{"order": "parallel spins", "energy_meV_per_magnetic_atom": 0}, {"order": "the ground state's order (spins opposed in all of the O1–O1 pairs at 6.87 Å)", "energy_meV_per_magnetic_atom": 2.4}, {"order": "no moments", "energy_meV_per_magnetic_atom": 27}]}, "structure": {"cell": {"a": 5.544, "c": 6.868}, "sites": [["Sr", "1a", 0, 0, 0], ["Sr", "2d", "1/3", "2/3", 0.3224], ["Ga", "2d", "1/3", "2/3", 0.8328], ["Nb", "1b", 0, 0, 0.5], ["O", "3e", 0.5, 0, 0], ["O", "6i", 0.167, 0.833, 0.6668]], "relaxed_in": "r²SCAN", "starting_structure": "a calculated one from the Alexandria database"}, "ground_state": {"method": "r²SCAN", "program": "dft", "energy_above_hull_meV_per_atom": 57}, "notes_on_the_results": {"notes": ["By their coarse meshes of k-points, the list's energies can be several meV off.", "The magnetic order is undecided, since the lowest states are too close to rank with confidence. One of them has a net moment of 1.0 μB per formula unit, and the values are for another. Spins are parallel out to 5.54 Å, and opposed in all of the O1–O1 pairs at 6.87 Å and in none at 7.33 Å. The spins form alternating (001) layers, 6.9 Å apart.", "This is the lowest state found from seven collinear starts. The list's distances and energies, per magnetic atom, are from rougher runs with fewer k-points, on the structure relaxed from parallel spins. With the full k-points, and relaxed only where that promised a gain, this state lies 0.8 meV per magnetic atom below parallel spins. Relaxing this order promised next to no gain, so its structure is the one to which the parallel start relaxed. The atoms that count as magnetic here are 1/3 of the O.", "The ground state's Fermi level lies about 0.2 eV below a gap of about 3.7 eV, with 2 holes between them for every 30 atoms. The crystal's carriers and moments are those of holes in its anions' p bands. A functional without exact exchange spreads such holes too far, and so can a hybrid on the same symmetric structure. A real crystal would probably trap them, on single anions or in bonds between two, and not be a magnetic metal."]}}